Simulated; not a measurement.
{"formula": "Sr3MgIn2", "space_group": "Cmmm", "property": "relaxed structure and formation energy", "method": {"name": "r²SCAN", "program": "dft", "known_error": "On alloys and other crystals with few anions or none in our tests, it missed measured formation enthalpies by 0.05 eV per atom and volumes by 1.5% on average. Its competing phases and elements may have used any of our builds. Put on one zero, their energies agreed within 0.13 meV per atom in nine of ten, but about one magnetic run in fifty ended in another state."}, "notes": ["A learned potential took the relaxation's first steps, and DFT finished it. No distortion of lower symmetry was looked for, except any that an order of spins or orbitals brings, so the crystal may be unstable against one.", "The hull is built from a list of measured and predicted phases of these elements, in the same method. Most of those were relaxed by a learned potential and then loosely by DFT, which in a few left the potential's cell as it was.", "The states at the Fermi level are averaged over about 0.1 eV.", "A label such as Sr1 counts that element's sites, in the structure's order.", "The formation energy is relative to fcc Sr (ferromagnetic in r²SCAN, unlike the real metal; the moments lower that metal by about 8 meV per Sr atom), hcp Mg and tetragonal In."], "structure": {"cell": {"a": 5.802, "b": 17.459, "c": 4.066}, "sites": [["Sr", "2a", 0, 0, 0], ["Sr", "4i", 0, 0.3273, 0], ["Mg", "2c", 0.5, 0, 0.5], ["In", "4j", 0, 0.1594, 0.5]], "relaxed_in": "r²SCAN", "before_relaxation": {"source": "a calculated one from the Alexandria database", "space_group": "Cmmm", "cell": {"a": 5.756, "b": 17.285, "c": 4.165}, "sites": [["Sr", "2a", 0, 0, 0], ["Sr", "4i", 0, 0.3288, 0], ["Mg", "2c", 0.5, 0, 0.5], ["In", "4j", 0, 0.1613, 0.5]]}}, "values": {"formation_energy_eV_per_atom": -0.388, "energy_above_hull_meV_per_atom": 40, "cohesive_energy_eV_per_atom": 2.37, "band_gap_eV": 0.0, "states_at_fermi_level_per_eV_per_atom": 0.64, "unenhanced_sommerfeld_coefficient_mJ_per_K2_per_mol_of_atoms": 1.51, "density_g_per_cm3": 4.17, "volume_Å3_per_atom": 34.33, "magnetic_order": "none", "dimensions_of_bonding": 3, "is_polar": false, "nearest_neighbours_Å": {"Sr–In": 3.45, "Sr–Mg": 3.54}, "neighbours": {"Sr1": "4 In at 3.45 Å, 4 Mg at 3.54 Å and 6 Sr (2 at 4.07 and 4 at 4.18 Å)", "Sr2": "6 In (4 at 3.55 and 2 at 3.57 Å), 2 Mg at 3.64 Å and 6 Sr (2 at 3.96, 2 at 4.07 and 2 at 4.18 Å)", "Mg": "8 Sr (4 at 3.54 and 4 at 3.64 Å)", "In": "8 Sr (2 at 3.45, 4 at 3.55 and 2 at 3.57 Å)"}, "lowest_mixture_of_other_formulas": [{"formula": "SrMgIn", "space_group": "P4/nmm", "share_of_atoms": 0.5, "formation_energy_eV_per_atom": -0.428, "structure_is_by_analogy": true}, {"formula": "Sr28In11", "space_group": "Imm2", "share_of_atoms": 0.283, "formation_energy_eV_per_atom": -0.388, "structure_is_from": "the Materials Project"}, {"formula": "Sr3In2", "space_group": "C2/c", "share_of_atoms": 0.217, "formation_energy_eV_per_atom": -0.484, "structure_is_by_analogy": true}], "energy_above_that_mixture_meV_per_atom": 40}, "notes_on_the_results": {"notes": ["Another structure of this formula, one from Alexandria in space group P4/mmm, lies 6 meV per atom above the crystal.", "No lower state came from starting with parallel or opposed spins."]}, "run_times": {"relaxation_and_ground_state": ["The learned potential PET-MAD, first guess at the structure, which DFT may not use (6 atoms): 18 s on 4 vCPUs (AMD EPYC).", "r²SCAN single point, 10 runs: from 6 s (6 atoms, 144 k-points, light settings) to 54 s (12 atoms, 72 k-points, spin-polarised, light settings) on 4 vCPUs, summing to 4.5 min.", "r²SCAN relaxation (6 atoms, 224 k-points, 5 steps): 10 s on 16 vCPUs (Intel Xeon).", "r²SCAN single point with band energies (6 atoms, 240 k-points, bands at 202 k-points): 7 s on 16 vCPUs (Intel Xeon).", "Together these used 24 vCPU-minutes."]}}